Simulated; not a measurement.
{"formula": "K2Cr2O7", "space_group": "C2/c", "property": "lattice thermal conductivity", "of": {"temperature_K": 600}, "method": {"name": "the phonons' Boltzmann equation with three-phonon, four-phonon and isotope scattering, and wave-like tunnelling between branches, on forces from r²SCAN", "program": "The DFT code, phono3py 4.13 and FourPhonon 1.3, with our own scripts for the force constants", "known_error": "In our tests near 300 K, some in PBEsol, crystals that were too anharmonic for this method or had imaginary modes came out at 0.3 to 4 times the measured value."}, "notes": ["An element's sites are numbered in the order in which the structure lists them.", "Wavevectors q are in the reciprocal axes of the conventional cell.", "The remaining notes are on the crystal's structure and ground state.", "In a chromate or an alkali metal's vanadate, the gap in r²SCAN can be too wide, as four were by 15 to 23% in our tests."], "caution": "Some of these results are doubtful; see the notes after them.", "values": {"conductivity_W_per_m_K": null}, "structure": {"cell": {"a": 12.976, "b": 7.369, "c": 7.426, "beta": 91.89}, "sites": [["K", "8f", 0.146, 0.1447, 0.3624], ["Cr", "8f", 0.1033, 0.3264, 0.8684], ["O", "4e", 0, 0.5664, 0.25], ["O", "8f", 0.059, 0.1952, 0.022], ["O", "8f", 0.165, 0.2034, 0.7285], ["O", "8f", 0.1774, 0.5203, 0.4541]], "relaxed_in": "r²SCAN", "starting_structure": "a measured one from the Crystallography Open Database"}, "ground_state": {"method": "r²SCAN", "program": "dft", "energy_above_hull_meV_per_atom": 0, "magnetic_order": "none"}, "notes_on_the_results": {"notes": ["The conductivity isn't settled, since at 600 K the calculated widths of its phonons are on average 42.2% of their frequencies, counting none as over 100%, and we trust this perturbation theory only up to 8%. Without four-phonon scattering, whose calculated rates are unsure once they are so high, the mean width would be 10.5%. The fitted force constants give no imaginary phonon.", "The solution itself came to 0.68 W/(m K), as a mean over directions. That and the figures below may be far off, and count as no values. In our tests, crystals that were too anharmonic mostly came out at 0.4 to 0.9 times their measured conductivities, but CuI at 4 times. The force constants were fitted to the forces in 70 randomly displaced supercells, with Born charges found by perturbation theory with r²SCAN.", "By direction, the solution came to 0.67 W/(m K) along a, 0.68 along b and 0.71 along c, and its principal values are 0.65, 0.68 and 0.72. The lowest lies 27° from the normal to b and c.", "The heat capacity is 2.32 MJ/(m³ K). In displacements as large as classical thermal motion's, the cubic forces are 21% of the harmonic ones. The strongest bonds set that figure, which says little of a loosely held atom. Over all the modes, most of which carry little heat, the phonons' widths are on average 42.2% of their frequencies, and would be 10.5% without four-phonon scattering. Four-phonon collisions make 67% of the scattering of those that carry the heat.", "Half of the heat is carried by phonons below 47 cm⁻¹, and nine tenths below 815, in a spectrum that reaches 1044 and whose widest gap runs from 596 to 784. Half is carried by free paths of over 0.56 nm, in modes that hold 0.85% of the heat capacity. Half is carried by phonons that are faster than 2.0 km/s, and half by those that live longer than 0.26 ps. These medians follow whichever modes still carry the heat, so more scattering can raise them.", "By frequency, in steps of 100 cm⁻¹ from zero, the shares of the heat are 65, 7, 1, 3, 1, 1, 0, 3 and 16%, with 3% above 900. By branch, counted from the lowest at each wavevector, the first 6 carry 18, 22, 6, 7, 3 and 1%, and the other 60 together 42%.", "These are the 8 modes with the largest shares of the heat on this mesh of 294 wavevectors, each with its number of equivalent wavevectors, its frequency, speed and lifetime, and their joint share: branch 54 at q = (0, 0, 1/7), ×2, 808 cm⁻¹, 10 km/s, 0.33 ps, 3.3%; branch 2 at q = (0, 0, 1/7), ×2, 12 cm⁻¹, 2.3 km/s, 3.2 ps, 3.3%; branch 2 at q = (1/3, 0, 0), ×2, 18 cm⁻¹, 2.2 km/s, 2.3 ps, 3.3%; branch 4 at q = (1/3, 0, 0), ×2, 35 cm⁻¹, 3.9 km/s, 0.61 ps, 2.5%; branch 2 at q = (0, 1/7, 1/7), ×4, 23 cm⁻¹, 2.5 km/s, 1.0 ps, 2.2%; branch 2 at q = (0, 1/7, 0), ×2, 14 cm⁻¹, 2.0 km/s, 2.5 ps, 2.0%; branch 54 at q = (1/3, 1/7, 0), ×4, 821 cm⁻¹, 6.4 km/s, 0.26 ps, 2.0%; branch 1 at q = (0, 1/7, 1/7), ×4, 16 cm⁻¹, 1.9 km/s, 1.4 ps, 1.9%. The modes nearest Γ also stand for the longer waves that the mesh misses, so their shares, and those of the lowest frequencies, depend on the mesh. The four-phonon rates are sampled at random, so the lifetime and share of a mode that is scattered mostly that way can be far off.", "It would be 36% higher without four-phonon scattering, the same with one isotope of each element, and the same by relaxation times. Tunnelling between modes gives 90% of it, or 0.62 W/(m K), which is left out of the shares of the heat above. In grains of 100 nm, whose walls scatter every phonon, it is 0.68 W/(m K), or 100% as much. That includes 0.62 W/(m K) of tunnelling, which was calculated again with the walls' scattering added to the modes' widths. Of the heat in those grains, tunnelling aside, half is carried below 48 cm⁻¹ and nine tenths below 815, and the lowest three branches carry 46%. With tunnelling, the conductivity within such a grain is 0.67 W/(m K) along a, 0.68 along b and 0.71 along c. Tunnelling isn't calculated again for the mean values without four-phonon scattering and with one isotope of each element, but is held at 0.62 W/(m K).", "By the fitted force constants, the lowest optical mode at Γ is 26 cm⁻¹, with 46% of its kinetic energy on O (27% on O4 and 11% on O3), 33% on K and 21% on Cr; and the lowest mode of the waves that double the cell, at the zone-boundary point q = (1, 0, 0), is 20 cm⁻¹, with 41% of its kinetic energy on O (19% on O4 and 12% on O3), 35% on K and 24% on Cr. Under 40 cm⁻¹ the fit can be off by tens of cm⁻¹, and can hide a weak instability. A mode can be low because its atoms are heavy, so these shares needn't show which atom is held most loosely.", "At 600 K its phonons are strongly damped. Heat then also shifts their frequencies, which is left out, and can change the value by a third or more. The widths and the four-phonon share may be too high, and the conductivity too low, since the crystal has stiff bonds, with phonons up to 1044 cm⁻¹, and where such bonds swing, as in a molecular ion, this method can overstate four-phonon scattering.", "A separate calculation of its harmonic spectrum, by frozen waves, found no imaginary mode at its own wavevectors."]}, "run_times": {"this_property": ["Drawing of randomly displaced supercells: 2 s on 4 vCPUs (AMD EPYC).", "r²SCAN single point, 74 runs: from 7 s (66 atoms, 4 k-points) to 27 s (110 atoms, 6 k-points) on 16 vCPUs (AMD EPYC), summing to 17 min.", "r²SCAN DFPT permittivity and Born charges with their ground state (22 atoms, 3×3×3 k-mesh, further k-points of its own for the field's response): 17 s on 16 vCPUs (AMD EPYC).", "phono3py and FourPhonon, phonon Boltzmann transport with three-phonon scattering and randomly sampled four-phonon processes, after a fit of force constants to given forces (22 atoms, 294 three-phonon q-points): 6.4 min on 16 vCPUs (AMD EPYC).", "Together these used 6.4 vCPU-hours."]}}